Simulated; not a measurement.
{"guest": "Hf", "face": "Ti(0001)", "about": "Hf in place of Ti, from the face inwards. That bears on whether it gathers at the face of a growing film of Ti, or is buried in it.", "method": "Plane-wave PAW DFT in VASP 6.6.1, with its usual datasets at 450 eV. rev-vdW-DF2 made the structures, from the proposals of the learned potential PET-MAD. RPBE, BEEF-vdW and r²SCAN+rVV10 are single points on those, with all lengths scaled to each one's own lattice. The face is an ideal one, in a small cell with no other defect, and energies are electronic unless they say otherwise. The slab is Ti42, 11.5 Å thick with its lowest 14 atoms held, in a cell of 0.51 nm² by 25 Å. Its k-mesh is 3×3 for structures and 5×5 for energies, which are extrapolated from a Gaussian smearing of 0.2 eV, and have a dipole correction. The slab's runs have no spin, and each state was tested for a magnet from one start in rev-vdW-DF2. Against rev-vdW-DF2's, lengths are +1.8% in RPBE, +0.7% in BEEF-vdW, +0.6% in r²SCAN+rVV10. The guest is counted from solid Hf, and the atom that it replaces from solid Ti.", "search": "One Ti atom was replaced in each of 3 of its planes. At each site, PET-MAD relaxed 32 starts up to 1.5 Å off the site, and DFT the lowest one or two that stayed within 2.4 Å of it and left the other atoms on theirs. Any structure in which whole planes of the film had slid was set aside, even if lower, since these values are for the unfaulted film. The guest may be lower between the atoms, on top of the face, or where a neighbour has filled the site, none of which is sought here, and nor is any barrier.", "known_errors": ["Our check against measurements, mostly quoted ones, had only lone atoms in pure metals, with no halogen and only two on a lattice site. It added the interstitials' zero-point energies. For the deepest H's energy against the enthalpy of solution in the bulk, in 14 cases (H), rev-vdW-DF2 was off by a mean 0.11 eV (24% of their mean size), and by 21% in the changes between them, which met our mark. The first figure is 42% in RPBE, 52% in BEEF-vdW and 23% in r²SCAN+rVV10. For the face's state against the deepest, beside the enthalpy of segregation, in 15 cases (C, S, Si and H), rev-vdW-DF2 was off by a mean 0.29 eV (23% of their mean size), and by 56% in the changes between them, which missed our mark. The first figure is 25% in RPBE, 25% in BEEF-vdW and 30% in r²SCAN+rVV10. Those on a lattice site were off by 0.70 eV (50%) and 0.75 eV (79%), against measurements that we had marked beforehand as weak.", "In random samples, the differences between a case's states and tops moved by a mean 0.01 eV (1% of their mean size) and at most 0.10 eV, in 174 cases, with two more k-points each way in rev-vdW-DF2. Lone atoms' formation energies then moved by a mean 0.01 eV (1% of their mean size) and at most 0.14 eV, in 171 cases. The Bader charges' grid wasn't tested.", "Our DFT code, a second code with its own datasets, differed on the energies between states and tops by a mean 0.02 eV (1% of their mean size) and at most 0.14 eV, in 122 cases, and in r²SCAN+rVV10 by a mean 0.02 eV (1% of their mean size) and at most 0.15 eV, in 122 cases. It didn't repeat the formation energies.", "On lattice sites, a larger slab moved those differences in rev-vdW-DF2 by a mean 0.11 eV (13% of their mean size) and at most 0.53 eV, in 18 cases, and the formation energies by a mean 0.09 eV (5% of their mean size) and at most 0.59 eV, in 20 cases.", "Between the atoms, a larger slab moved those differences in rev-vdW-DF2 by a mean 0.08 eV (4% of their mean size) and at most 0.37 eV, in 9 cases, and the formation energies by a mean 0.05 eV (4% of their mean size) and at most 0.20 eV, in 9 cases.", "With three times the starts, on the same potential, 1 of 119 states and 1 of 15 tops were new or over 0.05 eV lower."], "sites": [{"site_under_the_outermost_atoms_Å": 0.0, "the_guest_lies": "in the site", "formation_energy_eV": {"rev-vdW-DF2": 0.01, "RPBE": 0.01, "BEEF-vdW": 0.05, "r²SCAN+rVV10": -0.01, "range": "0.06 eV, of values near zero", "signs": "too near zero to tell"}, "energy_over_that_at_4.5_Å_eV": {"rev-vdW-DF2": -0.11, "RPBE": -0.11, "BEEF-vdW": -0.09, "r²SCAN+rVV10": -0.14, "range": "0.05 eV, 44% of their mean size", "signs": "agree"}, "in_rev-vdW-DF2": {"move_off_the_site_Å": 0.33, "height_over_the_clean_face's_outermost_atoms_Å": 0.33, "nearest_neighbours_Å": {"Ti": [2.94, 2.94, 2.94, 2.94, 2.94, 2.94, 2.95, 2.95, 2.95]}, "bader_charge_e": -0.35, "largest_move_of_a_film_atom_Å": 0.06, "it_and_its_neighbours_Å": "Hf 0.00 0.00 0.33; Ti 2.75 0.98 -0.03; Ti -2.22 1.89 -0.03; Ti -0.52 -2.87 -0.03; Ti 2.20 -1.92 -0.04; Ti 0.56 2.87 -0.03; Ti -2.76 -0.95 -0.03; Ti -1.06 -1.23 -2.13; Ti -0.53 1.54 -2.13; Ti 1.60 -0.31 -2.13"}}, {"site_under_the_outermost_atoms_Å": 2.2, "the_guest_lies": "in the site", "formation_energy_eV": {"rev-vdW-DF2": 0.2, "RPBE": 0.19, "BEEF-vdW": 0.2, "r²SCAN+rVV10": 0.19, "range": "0.01 eV, 5% of their mean size", "signs": "agree"}, "energy_over_that_at_4.5_Å_eV": {"rev-vdW-DF2": 0.08, "RPBE": 0.06, "BEEF-vdW": 0.07, "r²SCAN+rVV10": 0.05, "range": "0.03 eV, of values near zero", "signs": "agree"}, "in_rev-vdW-DF2": {"move_off_the_site_Å": 0.07, "height_over_the_clean_face's_outermost_atoms_Å": -2.1, "nearest_neighbours_Å": {"Ti": [2.82, 2.82, 2.82, 2.95, 2.95, 2.95, 2.95, 2.95, 2.95, 2.98, 2.99, 2.99]}, "bader_charge_e": -0.55, "largest_move_of_a_film_atom_Å": 0.14, "it_and_its_neighbours_Å": "Hf 0.00 0.00 -2.10; Ti 0.59 -1.69 0.08; Ti 1.17 1.36 0.08; Ti -1.76 0.33 0.08; Ti 0.58 2.89 -2.15; Ti -2.79 -0.95 -2.15; Ti 2.22 -1.95 -2.16; Ti 2.79 0.98 -2.14; Ti -2.24 1.92 -2.14; Ti -0.55 -2.90 -2.14; Ti -1.68 0.32 -4.54; Ti 1.12 1.29 -4.54; Ti 0.56 -1.62 -4.54"}}, {"site_under_the_outermost_atoms_Å": 4.5, "the_guest_lies": "in the site", "formation_energy_eV": {"rev-vdW-DF2": 0.12, "RPBE": 0.13, "BEEF-vdW": 0.14, "r²SCAN+rVV10": 0.13, "range": "0.02 eV, 15% of their mean size", "signs": "agree"}, "in_rev-vdW-DF2": {"move_off_the_site_Å": 0.03, "height_over_the_clean_face's_outermost_atoms_Å": -4.49, "nearest_neighbours_Å": {"Ti": [2.91, 2.91, 2.91, 2.95, 2.95, 2.95, 2.95, 2.95, 2.95, 2.96, 2.96, 2.96]}, "bader_charge_e": -0.74, "largest_move_of_a_film_atom_Å": 0.1, "it_and_its_neighbours_Å": "Hf 0.00 0.00 -4.49; Ti -0.56 1.63 -6.83; Ti -1.13 -1.30 -6.84; Ti 1.69 -0.33 -6.83; Ti -0.57 -2.89 -4.50; Ti 2.79 0.95 -4.50; Ti -2.22 1.94 -4.50; Ti -2.79 -0.97 -4.50; Ti 2.23 -1.93 -4.50; Ti 0.56 2.90 -4.50; Ti 1.71 -0.33 -2.10; Ti -0.57 1.65 -2.10; Ti -1.14 -1.32 -2.10"}}], "doubts": ["Some of these results are doubtful; see the notes after them."], "notes_on_the_results": {"doubts": ["The clean slab is 0.02 eV lower with spin in rev-vdW-DF2, with a moment of 5.1 μB. Every method's energy includes that gain, and the structure wasn't relaxed with it.", "The state at 2.2 Å is 0.02 eV lower with spin in rev-vdW-DF2, with a moment of 5.3 μB. Every method's energy includes that gain, and the structure wasn't relaxed with it.", "The state at 4.5 Å is 0.02 eV lower with spin in rev-vdW-DF2, with a moment of 5.1 μB. Every method's energy includes that gain, and the structure wasn't relaxed with it."]}, "run_times": ["rev-vdW-DF2 single points on a crystal at several volumes in VASP, 2 runs (2 atoms): 280 to 539 s each on 16 vCPUs (AMD EPYC, Intel Xeon).", "RPBE single points on a crystal at several volumes in VASP, 2 runs (2 atoms): 37 to 63 s each on 16 vCPUs (AMD EPYC).", "BEEF-vdW single points on a crystal at several volumes in VASP, 2 runs (2 atoms): 448 to 542 s each on 16 vCPUs (AMD EPYC).", "r²SCAN+rVV10 single points on a crystal at several volumes in VASP, 2 runs (2 atoms): 160 to 334 s each on 16 vCPUs (AMD EPYC, Intel Xeon).", "a search with the learned potential PET-MAD, 4 runs (42 atoms): 29 to 45 s each on 16 vCPUs (AMD EPYC).", "rev-vdW-DF2 relaxation of a slab in VASP, with the learned potential PET-MAD choosing the steps, 5 runs (42 atoms): 1,529 to 2,549 s each on 16 vCPUs (AMD EPYC).", "rev-vdW-DF2 single point on a slab in VASP, with Bader's charges by critic2, 4 runs (42 atoms): 1,399 to 3,262 s each on 16 vCPUs (AMD EPYC, Intel Xeon).", "RPBE, BEEF-vdW and r²SCAN+rVV10 single points on a slab in VASP, 4 runs (42 atoms): 5,094 to 7,255 s each on 16 vCPUs (AMD EPYC).", "rev-vdW-DF2 test for spin in VASP, 4 runs (42 atoms): 10,283 to 11,716 s each on 16 vCPUs (AMD EPYC, Intel Xeon)."]}